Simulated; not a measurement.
{"property": "capture of carriers at a defect's level", "host": "diamond", "formula": "C", "space_group": "Fd-3m", "defect": "S on a site of C", "symbol": "S_C", "level": "(+1/0)", "series": ["Capture at the levels of S_C in diamond", "Capture at the (+1/0) level of S_C in diamond, alone and with a neighbouring defect", "Capture at the (+1/0) level of defects on a site of C in diamond", "Capture at the (+1/0) level of S on a group-IV site, in several hosts"], "method": "Every value is calculated by DFT, and not measured, in our plane-wave PAW DFT code. Each is under its method's name: the screened hybrid HSE06; DD-r²SCAN, which is r²SCAN with a share of 1/ε∞ = 0.173 of unscreened exact exchange; the middle-range hybrid HISS; or plain r²SCAN, whose gap is too narrow. The cell has 216 sites, on r²SCAN's lattice, with a shifted 2×2×2 k-mesh and smooth cutoffs centred on 390 eV (HSE06, DD-r²SCAN, HISS and r²SCAN). Each charge's start came from a search of many sites, shapes and spins in r²SCAN and HSE06, on an earlier build. HSE06 relaxed those starts. To find two states that a downhill path joins, one charge's structure is then given the other charge and relaxed. Each method relaxed both states at those spins, and followed each along the line through the minima, with closed shells kept unpolarised. Lower electronic states were searched for at both minima's structures, and not at the other points. The points take a looser SCF tolerance than the default, which moved a test's energy by under 0.2 meV. Where the carrier leaves its orbital on the defect, the difference of the two curves is extended as a straight line. Levels have Kumagai and Oba's correction (Phys. Rev. B 89, 195205), and count from that method's own band edges. Cross-sections follow Alkauskas, Yan and Van de Walle (Phys. Rev. B 90, 075202), on each method's anharmonic curves. All take HSE06's electron–phonon coupling with the bands within 26 meV of the edge, uncorrected for the cell's charge, and a point charge's Sommerfeld factor at HSE06's harmonic mean mass. That analysis is by our own code. There is no spin–orbit coupling, dispersion term, vibrational entropy or narrowing of the gap by vibrations.", "lab_check": {"result": "This kind missed most of the marks that were set before it was compared with measurements. Only its levels passed. The figures are HSE06's, mostly for Si, Ge and GaN, and no gate oxide or silicon nitride was checked.", "levels": "Passed in HSE06 and DD-r²SCAN, and missed in the other two. 55 of 57 were found, and missed by 0.13 eV on average (10% of the gap), and by up to 0.67. DD-r²SCAN's missed by 0.13, HISS's by 0.18 and r²SCAN's by 0.28. Differences within a host missed by 0.14 eV, which is 90% of their mean size, though those over 0.2 eV had the right sign in 93% of pairs. The only three in oxides (Ga₂O₃ and ZnO) were all about 0.4 eV too shallow (34 to 71% of their depth). HSE06's gaps of GaN and AlN are 8% too narrow, and the other hybrids' 5 to 16% too wide. Oxides' gaps may be further off.", "relaxation_energies": "Missed. 20 were too large by 0.17 eV on average (53% of the measured mean), as an offset and not a factor, and the other hybrids' were larger still. In GaN about 0.07 eV of that comes from how the measured ones are defined. Changes within a host were good to 28%, and those over 0.1 eV had the right sign in 96% of pairs. Ten phonon energies were 37% too low, largely as they leave out the ions beyond the cell.", "light": "Missed. All 16 energies were too low, by 0.45 eV on average (17%; DD-r²SCAN's missed by 12% and HISS's by 11%) and by up to 1.3 in ZnO, though changes over 0.2 eV within a host all had the right sign. Ten widths in GaN were within 11% on average, but their order was unreliable.", "cross_sections": "Missed badly. 30 of 44 got a value. The 16 that release under three times their relaxation energy were off by a median factor of 10, and by up to 10⁵. The other 14 were off by a median factor of about 6,000, and by up to 10¹⁰ or more, nearly all too low, as were all 7 at attractive centres.", "barriers": "Missed. The cross-sections' own had a value for only 11, which missed by 0.02 eV on average, or as much as their size. Of the 16 classical barriers on the curves, 8 were under 0.1 eV, and the rest were 0.12 to 2.3 eV. So a high barrier or a small cross-section here doesn't show that the real capture is slow."}, "known_error": "A random sample, of 69 levels of 25 defects, was repeated in HSE06 in a cell about twice as large, at one k-point. In gaps over 2 eV the levels moved by 0.3% of the gap on average, the relaxation energies by 1.5% of their mean and the barriers by 5% of theirs. In narrower gaps those were 1.3%, 7% and 27%, the last mostly in a few cases. Cross-sections typically moved under twofold, but at worst by over 10⁵ (in Ge). By the later, fuller set of those repeats, about one in nine distances between the minima, and one in seven Huang–Rhys factors, moved by 10% or more. Searching 26 crossings in all coordinates changed their barriers by about 20% of their mean, and lowered 5 by over 0.1 eV. In a small cell, VASP's HSE06 repeated 172 sums of the two relaxation energies to 0.3% of their mean in the wider gaps, and to 0.5% in the narrower. In one more it ended in another electronic state, and was 55% higher. A barrier that rests on an extended curve is rough. Searching 61 defects again, with three times the random moves, found a lower state at 7 of their 183 stable charges (4%).", "definitions": "Q is the mass-weighted distance along the straight line from the higher charge's minimum (x = 0) to the lower's (x = 1). A charge's relaxation energy is its energy at the other's structure above its own minimum. Its phonon energy is from the cell's curvature along Q about that minimum, and its Huang–Rhys factor counts the phonons in its relaxation. A barrier on the curves is the least classical energy at which the two states meet, with the carrier at its band's edge. Tunnelling or a crossing off the line can make a real activation energy far lower, and a repulsive centre's field adds to it. Marcus's is (released − λ)²/4λ, for the mean relaxation energy λ, where the two are within twofold. A capture is inverted if it releases more than the final charge's relaxation energy. Light's energies are vertical ones, between the level and that band's edge. They're given where they lie in the gap and both charges keep the carrier on the defect, and don't show that it glows. A width is at half height, for a Gaussian. It takes one vibration along the line for all those in the cell, and so is narrower than they would give wherever soft and stiff ones both take part. A cross-section is for direct capture by many phonons alone, into one final structure, and is the coefficient over √(3kT/m), with the density-of-states mass. It leaves out capture through excited or hydrogen-like states, other vibrations, Auger capture and light, so a real one can be far larger. The carrier is taken to be in its band, though many oxides trap holes by themselves. A host's atom between the sites, with an empty site beside it, has sometimes just swung aside by about 1 Å, with its bonds whole. A small v is a vacancy.", "notes_with_values_in_HSE06_unless_they_name_another_method": ["Some of these results are doubtful; see the notes after them."], "band_gap_eV": {"HSE06": 5.29, "DD-r²SCAN": 5.59, "HISS": 6.02, "r²SCAN": 4.36}, "level_above_valence_band_eV": {"HSE06": 3.76, "DD-r²SCAN": 4.01, "HISS": 4.3, "r²SCAN": 3.29}, "distance_between_the_minima_u½Å": {"HSE06": 1.79, "DD-r²SCAN": 1.78, "HISS": 1.81, "r²SCAN": 1.72}, "longest_move_of_an_atom_Å": {"HSE06": 0.18, "DD-r²SCAN": 0.18, "HISS": 0.18, "r²SCAN": 0.17}, "states": [{"charge": 1, "net_spin_μB": 1, "structure_in_HSE06": "One S lies on a 4-fold site of C, with 4 C at 1.69 to 1.82 Å.", "relaxation_energy_eV": {"HSE06": 0.56, "DD-r²SCAN": 0.59, "HISS": 0.61, "r²SCAN": 0.54}, "phonon_energy_meV": {"HSE06": 55, "DD-r²SCAN": 56, "HISS": 57, "r²SCAN": 56}, "Huang_Rhys_factor": {"HSE06": 10.0, "DD-r²SCAN": 10.0, "HISS": 11.0, "r²SCAN": 9.6}}, {"charge": 0, "net_spin_μB": 0, "structure_in_HSE06": "One S lies on a 4-fold site of C, with 4 C at 1.72 to 1.74 Å.", "relaxation_energy_eV": {"HSE06": 0.56, "DD-r²SCAN": 0.5, "HISS": 0.65, "r²SCAN": 0.36}, "phonon_energy_meV": {"HSE06": 66, "DD-r²SCAN": 66, "HISS": 69, "r²SCAN": 63}, "Huang_Rhys_factor": {"HSE06": 8.5, "DD-r²SCAN": 7.6, "HISS": 9.4, "r²SCAN": 5.8}}], "electron_capture": {"reaction": "S_C(+1) + e⁻ → S_C(0)", "centre": "attractive", "energy_released_eV": {"HSE06": 1.54, "DD-r²SCAN": 1.57, "HISS": 1.72, "r²SCAN": 1.07}, "barrier_on_the_curves_eV": {"HSE06": "not found, as the level stops moving", "DD-r²SCAN": "not found, as the level stops moving", "HISS": "not found, as the level stops moving", "r²SCAN": "not found, as the level stops moving"}, "Marcus's_barrier_eV": {"HSE06": 0.43, "DD-r²SCAN": 0.48, "HISS": 0.47, "r²SCAN": 0.21}, "emitted_light_eV": {"HSE06": 0.98, "DD-r²SCAN": 1.07, "HISS": 1.07, "r²SCAN": 0.71}, "absorbed_light_that_frees_the_carrier_eV": {"HSE06": 2.1, "DD-r²SCAN": 2.16, "HISS": 2.33, "r²SCAN": 1.61}, "no_cross_section": "The curves give none."}, "hole_capture": {"reaction": "S_C(0) + h⁺ → S_C(+1)", "centre": "neutral", "energy_released_eV": {"HSE06": 3.76, "DD-r²SCAN": 4.01, "HISS": 4.3, "r²SCAN": 3.29}, "barrier_on_the_curves_eV": {"HSE06": "over 2.5", "DD-r²SCAN": "over 2.5", "HISS": "over 2.5", "r²SCAN": "over 2.5"}, "Marcus's_barrier_eV": {"HSE06": "over 2.5", "DD-r²SCAN": "over 2.5", "HISS": "over 2.5", "r²SCAN": "over 2.5"}, "emitted_light_eV": {"HSE06": 3.2, "DD-r²SCAN": 3.42, "HISS": 3.69, "r²SCAN": 2.75}, "its_width_at_0_K_eV": {"HSE06": 0.37, "DD-r²SCAN": 0.38, "HISS": 0.4, "r²SCAN": 0.35}, "absorbed_light_that_frees_the_carrier_eV": {"HSE06": 4.32, "DD-r²SCAN": 4.52, "HISS": 4.95, "r²SCAN": 3.65}, "doubts_on_the_cross_section": "In HSE06 the capture releases over three times its relaxation energy, where one vibration gives far too little, and other routes usually take over.", "direct_multiphonon_cross_section_at_300_K_cm²": {"HSE06": "under 1e-24", "DD-r²SCAN": "under 1e-24", "HISS": "under 1e-24", "r²SCAN": "under 1e-24"}, "in_HSE06": {"coupling_eV_per_u½Å": 0.04, "coupling_taken_at": "S_C(0)", "Sommerfeld_factor_at_300_K": 1.0}}, "agreement_between_methods": {"the_level_lies": {"in the gap's upper half": "HSE06, DD-r²SCAN, HISS and r²SCAN"}, "the_electron's_capture_is": {"inverted": "HSE06, DD-r²SCAN, HISS and r²SCAN"}, "the_hole's_capture_is": {"inverted": "HSE06, DD-r²SCAN, HISS and r²SCAN"}, "range_of_λ_among_the_hybrids_as_percent_of_its_mean": 14}, "atoms_in_HSE06": {"orbital_that_takes_the_carrier": "By Löwdin's projections at x = 0.5 and one k-point, which can make like atoms differ, it has 32% on S1 (mostly p), 13% on C1 (mostly p), 13% on C2 (mostly p) and 6% on C4 (mostly p), and 4% on the half of the atoms that is furthest from the defect.", "bonds_and_near_distances_that_change_most_Å_from_+1_to_0": ["C5–C2 1.516 → 1.435", "C6–C1 1.516 → 1.435", "C4–S1 1.816 → 1.742", "C3–S1 1.688 → 1.742", "C8–C1 1.516 → 1.550", "C7–C2 1.516 → 1.550"], "columns": "atom | place at x = 0, in Å from the defect's middle | move to x = 1, in Å | moments at x = 0 and 1, in μB", "nearest_atoms": ["S1 | 0.00 0.00 0.00 | 0.09 -0.09 0.12 | 0.35 0.00", "C1 | -0.90 -1.11 0.90 | -0.12 -0.09 -0.09 | 0.06 0.00", "C2 | 1.11 0.90 0.90 | 0.09 0.12 -0.09 | 0.06 0.00", "C3 | -0.90 0.90 -1.11 | 0.04 -0.04 0.12 | 0.06 0.00", "C4 | 1.05 -1.05 -1.05 | -0.01 0.01 0.06 | 0.11 0.00", "C5 | 1.91 1.72 -0.09 | 0.07 0.08 -0.01 | 0.01 0.00", "C6 | -1.72 -1.91 -0.09 | -0.08 -0.07 -0.01 | 0.01 0.00", "C7 | 1.91 -0.09 1.73 | 0.01 0.05 -0.04 | 0.01 0.00", "C8 | 0.09 -1.91 1.73 | -0.05 -0.01 -0.04 | 0.01 0.00"]}, "curves_in_HSE06": {"columns": "x | Q in u½Å | the cell's energy in eV above its own minimum, of S_C(+1) | of S_C(0). Brackets mark a point that the curve leaves out, as one charge's electrons are changing their state there or before it, and a dash one that wasn't obtained.", "points": ["-1.27 | -2.29 | 2.594 | 2.590", "-0.94 | -1.69 | 1.400 | 1.597", "-0.63 | -1.13 | 0.606 | 0.955", "-0.44 | -0.78 | 0.278 | 0.707", "0.00 | 0.00 | 0.000 | 0.559", "0.25 | 0.45 | 0.057 | 0.532", "0.50 | 0.90 | 0.145 | 0.316", "0.75 | 1.35 | 0.271 | 0.094", "1.00 | 1.79 | 0.560 | 0.000", "1.32 | 2.36 | 1.261 | 0.185", "1.56 | 2.80 | 2.088 | 0.618", "1.83 | 3.28 | 3.278 | 1.412", "2.10 | 3.78 | 4.824 | 2.609"]}, "host_crystal": {"primitive_cell_Å": ["0.0000 1.7799 -1.7799", "-1.7799 -1.7799 0.0000", "0.0000 1.7799 1.7799"], "supercell_matrix": [[-3, 0, 3], [-3, 0, -3], [-3, -6, -3]], "nearest_image_Å": 10.7, "means_over_directions_in_r²SCAN": {"optical_permittivity": 5.78, "static_permittivity": 5.78}, "masses_of_one_band_and_valley_in_HSE06": {"electron": {"density_of_states": 0.48, "harmonic_mean": 0.37}, "hole": {"density_of_states": 0.61, "harmonic_mean": 0.33}}}, "notes_on_the_results": {"notes_with_values_in_HSE06_unless_they_name_another_method": ["In HSE06, DD-r²SCAN, HISS and r²SCAN the level stops moving along the line before it reaches the conduction band. An excited state, which an extended curve may follow, or other motions could still take it there, so this doesn't show that electrons are captured slowly.", "In DD-r²SCAN and r²SCAN the carrier changes its orbital on the defect between the minima. The curves keep to one orbital, so barriers beyond that change are less sure."]}, "run_times": ["HSE06 relaxation and search for lower electronic states in our DFT code, 3 runs (216 atoms): 23 to 41 s each on one H100.", "HSE06 in our DFT code: both charges' relaxations, the points of both curves, and the searches for lower electronic states (216 atoms): 197 s on one H100.", "HSE06 relaxation of the perfect supercell, and band edges in the primitive cell, in our DFT code (216 atoms): 9 s on one H200.", "HSE06 electron–phonon couplings with the band edges in our DFT code (216 atoms): 53 s on one H100.", "DD-r²SCAN in our DFT code: both charges' relaxations, the points of both curves, and the searches for lower electronic states (216 atoms): 323 s on one H100.", "DD-r²SCAN relaxation of the perfect supercell, and band edges in the primitive cell, in our DFT code (216 atoms): 15 s on one H200.", "HISS in our DFT code: both charges' relaxations, the points of both curves, and the searches for lower electronic states (216 atoms): 267 s on one H100.", "HISS relaxation of the perfect supercell, and band edges in the primitive cell, in our DFT code (216 atoms): 27 s on one H200.", "r²SCAN in our DFT code: both charges' relaxations, the points of both curves, and the searches for lower electronic states (216 atoms): 1,866 s on 32 vCPUs (AMD EPYC 9755).", "r²SCAN relaxation of the perfect supercell, and band edges in the primitive cell, in our DFT code (216 atoms): 27 s on 32 vCPUs (Intel Xeon)."]}